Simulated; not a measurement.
{"formula": "MgHg3S4", "space_group": "P-43m", "property": "refractive index and optical absorption", "method": {"name": "r²SCAN+rVV10 by independent particles, moved to HSE06's gap, without excitons, local fields, phonons or spin–orbit coupling", "program": "dft", "known_error": "In our tests on 54 crystals with direct gaps over 1.2 eV, it missed the refractive index measured below the gap by 3% on average, while Abbe numbers were about a quarter too high, and absorption near the edge was often only half the measured."}, "notes": ["The onsets share the error of HSE06's gap. In our tests on 150 semiconductors to which it gave 1 to 4 eV, HSE06 missed the measured gap by 0.3 eV on average, and was up to about 1 eV too narrow in ionic ones.", "The remaining notes are on the crystal's structure and ground state.", "Without spin–orbit coupling, a narrow gap in r²SCAN+rVV10 of a compound of Sb, Te, Hg or Tl can be too wide as well as too narrow."], "caution": "Some of these results are doubtful; see the notes after them.", "values": {"refractive_index_at_long_wavelengths": 2.57, "electronic_permittivity": 6.63, "refractive_index_at_589_nm": 2.74, "abbe_number": null, "onset_of_direct_absorption_at_1_per_μm_eV": 1.38, "onset_above_band_gap_eV": 0.02, "onset_of_direct_absorption_at_10_per_μm_eV": 2.59, "direct_absorption_at_589_nm_per_μm": 7.3, "efficiency_of_an_ideal_solar_cell_0.5_μm_thick_by_direct_absorption_percent": 32.6}, "structure": {"cell": {"a": 5.83}, "sites": [["Mg", "1a", 0, 0, 0], ["Hg", "3c", 0, 0.5, 0.5], ["S", "4e", 0.2421, 0.2421, 0.2421]], "relaxed_in": "r²SCAN+rVV10", "starting_structure": "a calculated one from the Alexandria database"}, "ground_state": {"method": "r²SCAN+rVV10", "program": "dft", "energy_above_hull_meV_per_atom": 54, "magnetic_order": "none"}, "notes_on_the_results": {"notes": ["Every transition is moved up by 0.60 eV, which makes the least direct gap 1.37 eV, as in HSE06. That is also its band gap.", "The transition across r²SCAN+rVV10's least direct gap, at Γ, is allowed: its Kane energy 2|p|²/m is 6.9 eV, as a mean over polarisations. That is summed over the 3 transitions within about 0.03 eV of the lowest.", "Up to 8 eV, the mean ε₂, smoothed, has peaks of 7.3 at 3.7 eV, 5.6 at 5.9 eV and 7.1 at 6.7 eV.", "Light of 589 nm lies above the direct gap, so the index there is the real part of a complex one, which we haven't tested and which can change fast with the wavelength. The index doesn't rise from 656 nm to 486, where it is 2.76 and 2.74, so it has no Abbe number.", "Sunlight (AM1.5G) offers 34.1 mA/cm² above the band gap of 1.37 eV, of which a film 500 nm thick on a mirror, with no reflection at its front, absorbs 33.1. With only the radiative loss of a perfect absorber with that gap, a film's efficiency would be 32.6%."]}, "run_times": {"this_property": ["HSE06 single point (8 atoms, 5×5×5 k-mesh): 14 s on 16 vCPUs (AMD EPYC).", "r²SCAN+rVV10 single point with independent-particle optics, 2 runs (8 atoms, 256 k-points): 21 s (1 k-point for the optics, 13 empty bands) and 3.0 min (37 empty bands) on 4 vCPUs (AMD EPYC).", "Together these used 17 vCPU-minutes."]}}